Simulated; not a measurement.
{"formula": "Ca2Ni4ZnAs3", "space_group": "P-4m2", "property": "optical response and colour of a metal", "method": {"name": "r²SCAN", "program": "dft", "known_error": "In our tests on 21 metals, its reflectance near 633 nm missed the measured one by 4 percentage points in the median, but by 19 to 28 in copper, TiN and AuAl₂, and in an earlier test by 38 in VN."}, "notes": ["The spectrum is that of independent particles, without local fields or spin–orbit coupling. The free electrons' damping isn't calculated, but taken as 0.1 eV. The transitions between bands are smeared by 0.1 eV, and their lifetimes, which would smooth peaks and dips, are left out.", "A reflectance is a flat surface's at normal incidence, and the colour is that of its mirror reflection in daylight. They and ε are means over polarisations. The film is free-standing and has that mean ε, and the sunlight is AM1.5G. The sphere is far smaller than the wavelength, and a value for a range is a mean over photon energy.", "The lowest plasmon is taken as the first energy at which ε₁ rises through zero with an ε₂ under 2, or under 5 if that zero is sharp. The strongest peak of energy loss can lie far higher. Over 8 eV ε₁ often grazes zero, so the plasmon can be many eV wide, and another zero could have counted. Its energy hasn't been tested against measurement."], "values": {"unscreened_plasma_energy_of_free_electrons_eV": 4.04, "least_unscreened_plasma_energy_over_polarisations_eV": 3.41, "polarisation_of_plasmon_and_onset": "across c", "lowest_plasmon_eV": 15.63, "interband_onset_eV": null, "reflectance_percent": {"450 nm": 43, "550 nm": 53, "633 nm": 56, "650 nm": 56}, "permittivity_at_633_nm": {"ε1": -4.2, "ε2": 15}, "interband_ε2": {"0.5 eV": 58, "0.75 eV": 29, "1 eV": 22, "1.25 eV": 20, "1.5 eV": 16, "2 eV": 14, "3 eV": 5.7, "5 eV": 6.7}, "plasmonic_quality_−ε1/ε2_at_633_nm": 0.29, "colour_CIELAB": {"L*": 78, "a*": 1, "b*": 10, "C*": 10}, "sunlight_absorbed_by_an_opaque_piece_percent": 43, "daylight_through_a_10_nm_film_percent": 38, "width_of_hyperbolic_range_eV": 0.0, "absorption_of_a_small_sphere_in_water_um2_per_um3": {"400 to 700 nm": 29, "700 to 1350 nm": 7.0}, "mean_interband_ε2_from_800_to_2500_nm": 26}, "structure": {"cell": {"a": 4.056, "c": 9.653}, "sites": [["Ca", "2g", 0, 0.5, 0.2467], ["Ni", "1a", 0, 0, 0], ["Ni", "1b", 0.5, 0.5, 0], ["Ni", "2g", 0, 0.5, 0.628], ["Zn", "1c", 0.5, 0.5, 0.5], ["As", "1d", 0, 0, 0.5], ["As", "2g", 0, 0.5, 0.8682]], "relaxed_in": "r²SCAN", "starting_structure": "a calculated one from the Alexandria database"}, "ground_state": {"method": "r²SCAN", "program": "dft", "energy_above_hull_meV_per_atom": 30, "magnetic_order": "none"}, "notes_on_the_results": {"notes": ["The free electrons' plasma energy is 4.04 eV (4.3 across c and 3.4 along c). The plasmon is given for light polarised across c, where the crystal conducts best. That polarisation's ε₁ first rises through zero at 1.44 eV, but with an ε₂ of 16 that is too damped to count as a plasmon. The lowest zero that is sharp, or has little loss, is the plasmon at 15.63 eV.", "Up to 8 eV, the mean ε₂ of the transitions between bands has local peaks of 8.0 at 4.6 eV and 8.2 at 7.1 eV. For light polarised across c, the ε₂ of the transitions between bands is already over 1 at 0.3 eV, the lowest energy that is looked at, so no onset is given. A clear window, in which it stays under 1 just above the plasmon, is looked for only where the plasmon lies under 5 eV.", "At 633 nm, depending on the polarisation, it reflects 54% across c and 62% along c, a contrast of 8 points.", "Between 0.5 and 5 eV, a small sphere of it in water absorbs with its most prominent peak at 2.88 eV, where its cross-section for each volume is 42 μm² per μm³ and ε is −0.54 + 4.1i for the polarisation that absorbs most. By 5 eV that cross-section has risen further, to 55. The sphere's plasmon needs ε₁ near −3.5 and a small ε₂.", "From 4.77 eV to 5.41 eV, ε₁ is negative for one polarisation and positive for another, and that is the widest of several such stretches. But to count as hyperbolic it has to be larger in size than ε₂ in both, and no such range is 0.05 eV wide. Within that stretch it comes nearest at 4.92 eV, where ε is 1.5 + 7.0i across c and −0.79 + 7.4i along c."]}, "run_times": {"this_property": ["r²SCAN single point with independent-particle optics (10 atoms, 384 k-points, 192-point k-mesh for the optics, 157 bands, k·p interpolation between the k-points): 2.1 min on 4 vCPUs (AMD EPYC)."]}}